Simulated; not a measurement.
{"formula": "RbMnPO4", "space_group": "P2_1", "property": "refractive index and optical absorption", "method": {"name": "r²SCAN+U by independent particles, moved to HSE06's gap, without excitons, local fields, phonons or spin–orbit coupling", "program": "dft", "known_error": "We have no test on magnets, and in our tests on 54 other crystals with direct gaps over 1.2 eV, it missed the refractive index measured below the gap by 3% on average."}, "notes": ["In a magnet one shift for all transitions is crude, and those within an ion's own shell, which colour many such crystals, are missing.", "The onsets share the error of HSE06's gap. We have no test on such salts of divalent manganese, and in our tests on ten ionic halides without moments, to which it gave 4 to 6 eV, HSE06 was 1.1 to 2.6 eV narrower than the measured band gap.", "The remaining notes are on the crystal's structure and ground state.", "In our tests on oxides of divalent Mn or Ni, the gap in r²SCAN with a U was mostly too narrow, by up to 1.8 eV.", "r²SCAN+U can choose the wrong magnetic order, or give one to a crystal that really has none."], "caution": "The crystal's structure or ground state is in some doubt; see the notes after the results.", "values": {"refractive_index_at_long_wavelengths": 1.59, "electronic_permittivity": 2.53, "refractive_index_at_589_nm": 1.61, "birefringence_at_long_wavelengths": 0.009, "birefringence_at_589_nm": 0.01, "abbe_number": 62, "onset_of_direct_absorption_at_1_per_μm_eV": 5.58, "onset_above_band_gap_eV": 1.03, "onset_of_direct_absorption_at_10_per_μm_eV": 7.02, "direct_absorption_at_589_nm_per_μm": 0, "efficiency_of_an_ideal_solar_cell_0.5_μm_thick_by_direct_absorption_percent": 0.0}, "structure": {"cell": {"a": 8.991, "b": 5.451, "c": 9.14, "beta": 90.56}, "sites": [["Rb", "2a", 0.0094, 0, 0.2012], ["Rb", "2a", 0.4891, 0.4584, 0.6907], ["Mn", "2a", 0.1612, 0.015, 0.5686], ["Mn", "2a", 0.3265, 0.4534, 0.091], ["P", "2a", 0.2048, 0.4731, 0.4236], ["P", "2a", 0.3014, 0.9554, 0.8993], ["O", "2a", 0.0518, 0.3884, 0.4848], ["O", "2a", 0.1884, 0.0631, 0.7889], ["O", "2a", 0.1879, 0.5337, 0.2598], ["O", "2a", 0.2652, 0.6962, 0.5073], ["O", "2a", 0.2675, 0.6801, 0.9231], ["O", "2a", 0.2867, 0.0913, 0.047], ["O", "2a", 0.3067, 0.2497, 0.4505], ["O", "2a", 0.4599, -0.0139, 0.8391]], "relaxed_in": "r²SCAN+U (U = 1.7 eV on Mn)", "starting_structure": "a calculated one from the Materials Project"}, "ground_state": {"method": "r²SCAN+U", "program": "dft", "energy_above_hull_meV_per_atom": 0, "magnetic_order": "antiferromagnetic"}, "notes_on_the_results": {"notes": ["Every transition is moved up by 0.99 eV, which makes the least direct gap 4.54 eV, as in HSE06. That is also its band gap.", "The transition across r²SCAN+U's least direct gap, at Γ, is forbidden or nearly so: its Kane energy 2|p|²/m is under 0.01 eV. No transition at that point up to 3.0 eV higher has a mean Kane energy of 1 eV.", "Direct absorption that is under 1 per μm, but can still matter in a thick piece, begins at the least direct gap of 4.54 eV.", "Some polarisation reaches 1 per μm at 5.51 eV, and at 5.75 eV all of them do, a spread of 0.25 eV. The first polarisation lies at 17° from c and the last at 20° from a, 86° apart.", "Up to 12 eV, the mean ε₂, smoothed, has a peak of 2.3 at 10.5 eV.", "The remaining notes are on the crystal's structure and ground state.", "In rougher runs, whose k-points may differ, another magnetic order has nearly the lowest one's energy, and a gap in r²SCAN+U that is about 0.3 eV narrower."]}, "run_times": {"this_property": ["HSE06 single point with band energies (28 atoms, 18 k-points, bands at 6 k-points, spin-polarised): 2.5 min on 16 vCPUs (AMD EPYC).", "r²SCAN+U single point with independent-particle optics, 2 runs (28 atoms, 90 k-points, spin-polarised): 3.0 min (1 k-point for the optics, 71 empty bands) and 24 min (112 empty bands) on 16 vCPUs (AMD EPYC).", "Together these used 7.8 vCPU-hours."]}}